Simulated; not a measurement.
{"material": "amorphous Ga₀.₈Ti₀.₂O₁.₁₆N₀.₂₉ on SiGe₃", "family": "amorphous insulators on silicon, germanium and other cubic channels", "design": {"channel": "SiGe3", "host": "Ga", "guest": "Ti", "share": 0.2, "nitrogen": 0.2}, "what": "one periodic stack of amorphous Ga₀.₈Ti₀.₂O₁.₁₆N₀.₂₉ and SiGe₃(001), with two interfaces", "formula": "Ga48Ti12Ge64N20O82Si24", "method": "A stack is periodic, with two abrupt interfaces on SiGe₃(001), and has no native oxide, interlayer, hydrogen or fixed charge. The insulator has just enough extra anions to take the electrons of the faces' cut bonds. The channel is an unstrained, ordered cell of eight atoms, and not a random alloy. The insulator was melted and quenched between the faces by the learned potential PET-MAD, with every mass set to 25 u, under restraints that keep the channel whole, its back bonds free of anions, the anions apart and the film unpolarised. Then r²SCAN relaxed it for up to about eight steps at one k-point, with the channel's inner planes held, and lined up the two sides by the potentials at their atoms. The insulator's edges are medians over 6 cells of the glass alone, which PET-MAD quenched and r²SCAN relaxed. They are from PBE0 with 1/ε∞ of exact exchange, in one snapshot of PET-MAD's zero-point and 300 K vibrations. The channel's edges are HSE06's at r²SCAN's lattice, with the valence edge raised as spin–orbit coupling raises r²SCAN's. The code is our DFT code, but for the channel's lattice and spin–orbit shift and the glass's ε∞, which are VASP's.", "check_against_measurements": {"summary": "This method failed its check, against internal photoemission from one group on 12 channels and photoemission from seven groups on silicon. Between channels, a change in the insulator's conduction edge over the channel's valence edge was 0.68 eV off (root mean square), where 0.5 was allowed and predicting no change gives 0.70. A change of insulator was 0.69 eV off for electrons, against 0.64, and 0.87 for holes, against 0.92. Without silica, both were about twice as far off as predicting no change. Against internal photoemission, the conduction edges of insulators other than silica lay 0.5 eV too low on silicon, on average, and 0.5 eV too high on germanium. Barriers for holes were 0.7 eV too high on average, and Al₂O₃'s and HfO₂'s on silicon 0.9 to 2.3 eV too high. Nine of the alloy channels weren't compared, SiGe among them. The channel's gap, which the barrier for electrons subtracts, is unchecked, as are the density, the permittivity and the bonds.", "properties": {}}, "caveats": ["The potential feels no long-range field, and it sets where the ions near the interface end up, and so the interface's dipole. Melting eight pairs again in r²SCAN moved their mean barriers by up to 0.7 eV, and the standard errors leave that out.", "A stack has a gap if r²SCAN gives it over 0.3 eV at its one k-point. The others are averaged in, and the mean is unsound if they are the majority.", "By our own rule, a cell is partly crystallised if its cations' strongest Bragg peak is over half a perfect crystal's. Glassy ones have 0.15 to 0.4 of it, and some lie between.", "The hybrid's gaps of these glasses can miss those of real films by about 2 eV either way. Silica's is 9.9 eV against a measured 8.9 (Afanas'ev and Stesmans, 2000)."], "this_stack": {"electron_barrier_ev": 0.422, "hole_barrier_ev": 3.049, "r2scan_gap_at_one_k_point_ev": 0.444}, "mean_of_all_stacks": {"electron_barrier_ev": 0.581, "hole_barrier_ev": 2.89, "percent_with_a_gap": 90.0}, "partly_crystallised": false, "strongest_bragg_peak_of_the_cations": 0.166, "mean_atom_of_the_channel_faces": {"bonds_to_insulator_anions": 1.875, "bonds_to_insulator_cations": 0.062, "bonds_along_the_face": 0.125, "share_with_under_four_bonds": 0.062}, "largest_force_left_ev_angstrom": 0.058, "quench_ps": 13.8, "structure_from_learned_potential": {"lattice_angstrom": [[11.229, 0.0, 0.0], [0.0, 11.229, 0.0], [0.0, 0.0, 34.779]], "sites_fractional": [["Ge", 0.9584, 0.9532, 0.3946], ["Ge", 0.2523, 0.2676, 0.4019], ["Ge", 0.965, 0.4532, 0.3986], ["Ge", 0.2698, 0.7761, 0.4053], ["Ge", 0.4821, 0.9815, 0.4031], ["Ge", 0.8014, 0.2989, 0.3999], ["Ge", 0.5509, 0.5367, 0.4096], ["Ge", 0.7523, 0.7502, 0.4005], ["Ge", 0.3739, 0.1282, 0.3634], ["Ge", 0.3822, 0.6211, 0.3672], ["Ge", 0.8685, 0.1265, 0.3622], ["Ge", 0.8767, 0.6183, 0.3617], ["Si", 0.1219, 0.3731, 0.3593], ["Si", 0.134, 0.8767, 0.3614], ["Si", 0.6347, 0.3853, 0.3647], ["Si", 0.6222, 0.8739, 0.3612], ["Si", 0.2506, 0.0051, 0.3229], ["Si", 0.2514, 0.5025, 0.3249], ["Si", 0.7443, 0.9987, 0.3231], ["Si", 0.7495, 0.5005, 0.322], ["Ge", 0.0005, 0.246, 0.3215], ["Ge", 0.0044, 0.7492, 0.3236], ["Ge", 0.506, 0.2551, 0.3254], ["Ge", 0.4972, 0.748, 0.3233], ["Ge", 0.1264, 0.1236, 0.2825], ["Ge", 0.3736, 0.3764, 0.2825], ["Ge", 0.1264, 0.6236, 0.2825], ["Ge", 0.3736, 0.8764, 0.2825], ["Ge", 0.6264, 0.1236, 0.2825], ["Ge", 0.8736, 0.3764, 0.2825], ["Ge", 0.6264, 0.6236, 0.2825], ["Ge", 0.8736, 0.8764, 0.2825], ["Ge", 0.0014, 0.9986, 0.2412], ["Ge", 0.2486, 0.2514, 0.2412], ["Ge", 0.0014, 0.4986, 0.2412], ["Ge", 0.2486, 0.7514, 0.2412], ["Ge", 0.5014, 0.9986, 0.2412], ["Ge", 0.7486, 0.2514, 0.2412], ["Ge", 0.5014, 0.4986, 0.2412], ["Ge", 0.7486, 0.7514, 0.2412], ["Ge", 0.3736, 0.1236, 0.2009], ["Ge", 0.3736, 0.6236, 0.2009], ["Ge", 0.8736, 0.1236, 0.2009], ["Ge", 0.8736, 0.6236, 0.2009], ["Si", 0.1264, 0.3764, 0.2009], ["Si", 0.1264, 0.8764, 0.2009], ["Si", 0.6264, 0.3764, 0.2009], ["Si", 0.6264, 0.8764, 0.2009], ["Si", 0.2486, 0.9986, 0.1614], ["Si", 0.2486, 0.4986, 0.1614], ["Si", 0.7486, 0.9986, 0.1614], ["Si", 0.7486, 0.4986, 0.1614], ["Ge", 0.0014, 0.2514, 0.1614], ["Ge", 0.0014, 0.7514, 0.1614], ["Ge", 0.5014, 0.2514, 0.1614], ["Ge", 0.5014, 0.7514, 0.1614], ["Ge", 0.1264, 0.1236, 0.1211], ["Ge", 0.3736, 0.3764, 0.1211], ["Ge", 0.1264, 0.6236, 0.1211], ["Ge", 0.3736, 0.8764, 0.1211], ["Ge", 0.6264, 0.1236, 0.1211], ["Ge", 0.8736, 0.3764, 0.1211], ["Ge", 0.6264, 0.6236, 0.1211], ["Ge", 0.8736, 0.8764, 0.1211], ["Ge", 0.0036, 0.0027, 0.0796], ["Ge", 0.2521, 0.2484, 0.0758], ["Ge", 0.0073, 0.5002, 0.0761], ["Ge", 0.2498, 0.747, 0.0774], ["Ge", 0.5006, 0.0013, 0.08], ["Ge", 0.7469, 0.2526, 0.0804], ["Ge", 0.5048, 0.499, 0.0779], ["Ge", 0.7554, 0.7432, 0.0792], ["Ge", 0.3902, 0.126, 0.0342], ["Ge", 0.3756, 0.6164, 0.035], ["Ge", 0.8677, 0.1237, 0.041], ["Ge", 0.8836, 0.6288, 0.033], ["Si", 0.1338, 0.3768, 0.0332], ["Si", 0.1397, 0.8917, 0.0391], ["Si", 0.6482, 0.3899, 0.0387], ["Si", 0.6244, 0.8705, 0.0443], ["Si", 0.2932, 0.9732, 0.9969], ["Si", 0.2894, 0.4686, 0.9913], ["Si", 0.7498, 0.9819, 0.0058], ["Si", 0.7822, 0.483, 0.9876], ["Ge", 0.9762, 0.2609, 0.9987], ["Ge", 0.9885, 0.8133, 0.996], ["Ge", 0.5156, 0.2781, 0.9958], ["Ge", 0.4975, 0.7629, 0.9988], ["O", 0.9845, 0.7787, 0.4961], ["O", 0.8401, 0.8801, 0.9903], ["Ti", 0.617, 0.885, 0.5269], ["Ga", 0.9326, 0.2509, 0.6331], ["Ga", 0.097, 0.5935, 0.5707], ["Ti", 0.1436, 0.0233, 0.7752], ["O", 0.2292, 0.5269, 0.8628], ["O", 0.8266, 0.4343, 0.8114], ["O", 0.7812, 0.2604, 0.4476], ["O", 0.5758, 0.4616, 0.815], ["Ga", 0.0332, 0.1747, 0.5426], ["Ga", 0.8556, 0.565, 0.6181], ["O", 0.1953, 0.1795, 0.4391], ["Ga", 0.0582, 0.4219, 0.4919], ["O", 0.5611, 0.0654, 0.4382], ["O", 0.0338, 0.9075, 0.5586], ["Ti", 0.2347, 0.6331, 0.8192], ["O", 0.0226, 0.7853, 0.7309], ["O", 0.6632, 0.6819, 0.6819], ["Ti", 0.2473, 0.4775, 0.7318], ["Ga", 0.9637, 0.4637, 0.7805], ["O", 0.3201, 0.3219, 0.6398], ["N", 0.9367, 0.6164, 0.6674], ["Ga", 0.9692, 0.0411, 0.8504], ["Ga", 0.7703, 0.3029, 0.7052], ["Ga", 0.1889, 0.7725, 0.7375], ["O", 0.7159, 0.5297, 0.8935], ["O", 0.6792, 0.1727, 0.5104], ["Ga", 0.3577, 0.602, 0.543], ["N", 0.0309, 0.8728, 0.9471], ["O", 0.5183, 0.5974, 0.534], ["O", 0.0703, 0.2998, 0.6728], ["Ga", 0.6168, 0.4026, 0.9143], ["O", 0.6034, 0.8028, 0.5693], ["Ga", 0.2363, 0.2301, 0.6718], ["O", 0.7541, 0.4551, 0.6856], ["Ga", 0.2138, 0.2075, 0.8492], ["O", 0.5972, 0.1691, 0.8123], ["N", 0.6448, 0.5846, 0.753], ["O", 0.1149, 0.3083, 0.8212], ["O", 0.3787, 0.2495, 0.8539], ["O", 0.6679, 0.0453, 0.9742], ["O", 0.5809, 0.2627, 0.9452], ["Ga", 0.6481, 0.642, 0.5628], ["Ga", 0.9998, 0.7033, 0.841], ["N", 0.6637, 0.6465, 0.4285], ["O", 0.5445, 0.8711, 0.7676], ["O", 0.2515, 0.8446, 0.5079], ["O", 0.2108, 0.9496, 0.6036], ["Ti", 0.689, 0.0899, 0.8542], ["Ga", 0.3458, 0.2004, 0.7601], ["Ga", 0.2509, 0.2117, 0.4886], ["O", 0.5717, 0.0634, 0.887], ["N", 0.4548, 0.097, 0.7369], ["O", 0.39, 0.6553, 0.8261], ["Ga", 0.6887, 0.6497, 0.9345], ["Ga", 0.8292, 0.3118, 0.8507], ["O", 0.1638, 0.7162, 0.4364], ["O", 0.248, 0.1287, 0.7982], ["Ga", 0.8828, 0.159, 0.7738], ["O", 0.7591, 0.7769, 0.9055], ["O", 0.6411, 0.6777, 0.8364], ["O", 0.4416, 0.3174, 0.7829], ["N", 0.7596, 0.8167, 0.7404], ["O", 0.8203, 0.208, 0.6675], ["O", 0.7698, 0.9025, 0.5184], ["Ga", 0.5961, 0.7382, 0.7316], ["Ga", 0.587, 0.5995, 0.6429], ["O", 0.4711, 0.4697, 0.8898], ["Ga", 0.0566, 0.2769, 0.7271], ["O", 0.9331, 0.4153, 0.6232], ["O", 0.7115, 0.9392, 0.8273], ["O", 0.9384, 0.0815, 0.5054], ["N", 0.0585, 0.5698, 0.5177], ["Ti", 0.5126, 0.2982, 0.8334], ["O", 0.6635, 0.3034, 0.8694], ["O", 0.8896, 0.3036, 0.7447], ["Ti", 0.786, 0.5914, 0.7054], ["O", 0.032, 0.1258, 0.7472], ["O", 0.7438, 0.6314, 0.5172], ["Ga", 0.6573, 0.1205, 0.9293], ["Ga", 0.5966, 0.6257, 0.4825], ["O", 0.1823, 0.1366, 0.5279], ["Ga", 0.9067, 0.6524, 0.5223], ["O", 0.8792, 0.5804, 0.7522], ["Ga", 0.035, 0.9955, 0.6044], ["N", 0.0224, 0.1752, 0.9565], ["O", 0.4859, 0.9937, 0.5113], ["N", 0.4244, 0.5976, 0.6422], ["O", 0.0523, 0.5491, 0.8179], ["Ga", 0.1498, 0.6962, 0.4884], ["O", 0.2516, 0.5194, 0.9494], ["O", 0.7414, 0.0811, 0.7535], ["O", 0.3937, 0.3723, 0.9801], ["O", 0.9378, 0.6464, 0.5784], ["O", 0.5431, 0.7878, 0.4896], ["Ti", 0.7292, 0.5757, 0.8007], ["O", 0.2047, 0.5111, 0.6839], ["O", 0.5595, 0.7231, 0.954], ["Ga", 0.5914, 0.1647, 0.7571], ["Ga", 0.0513, 0.4788, 0.6581], ["N", 0.0967, 0.1069, 0.8814], ["N", 0.3746, 0.8831, 0.4289], ["N", 0.8541, 0.8654, 0.4174], ["O", 0.2453, 0.2842, 0.7251], ["Ti", 0.092, 0.0341, 0.9355], ["O", 0.3857, 0.8701, 0.9844], ["O", 0.218, 0.3755, 0.4898], ["O", 0.2307, 0.6993, 0.5674], ["Ga", 0.0422, 0.2558, 0.9101], ["O", 0.4155, 0.2267, 0.4858], ["Ga", 0.5407, 0.4434, 0.7572], ["O", 0.7906, 0.1147, 0.8968], ["Ti", 0.5427, 0.1327, 0.486], ["O", 0.9992, 0.4789, 0.4464], ["Ga", 0.9312, 0.9216, 0.5156], ["O", 0.3411, 0.4716, 0.5739], ["O", 0.0852, 0.426, 0.7478], ["O", 0.6525, 0.4868, 0.9625], ["O", 0.2994, 0.6057, 0.4931], ["O", 0.2377, 0.0289, 0.9577], ["O", 0.1935, 0.3271, 0.8963], ["N", 0.2067, 0.7748, 0.6803], ["N", 0.2515, 0.9122, 0.7552], ["O", 0.4057, 0.4878, 0.7303], ["N", 0.8544, 0.7118, 0.8138], ["O", 0.0261, 0.9069, 0.6503], ["Ga", 0.8966, 0.7524, 0.7628], ["Ti", 0.6952, 0.9266, 0.7721], ["Ga", 0.8836, 0.5219, 0.9067], ["Ga", 0.5132, 0.5794, 0.8485], ["O", 0.9228, 0.8851, 0.8659], ["Ga", 0.199, 0.9318, 0.6576], ["O", 0.8429, 0.5882, 0.9548], ["O", 0.0294, 0.9704, 0.805], ["O", 0.96, 0.3037, 0.5141], ["Ga", 0.3459, 0.4608, 0.4664], ["Ga", 0.9227, 0.8076, 0.9134], ["O", 0.1509, 0.76, 0.8316], ["Ti", 0.3108, 0.4741, 0.6235], ["Ga", 0.0937, 0.4284, 0.8553], ["Ga", 0.8315, 0.2048, 0.4936], ["O", 0.9712, 0.6551, 0.8913], ["O", 0.223, 0.6253, 0.7616], ["Ga", 0.3043, 0.4531, 0.9046], ["O", 0.8691, 0.3688, 0.9774], ["O", 0.1464, 0.517, 0.6144], ["N", 0.6957, 0.5638, 0.6061], ["Ga", 0.027, 0.7575, 0.6752], ["N", 0.9901, 0.1502, 0.5947], ["O", 0.4506, 0.7933, 0.7083], ["N", 0.9493, 0.3811, 0.8852], ["O", 0.6342, 0.3108, 0.7363], ["Ga", 0.7604, 0.7983, 0.8517], ["Ga", 0.4106, 0.9371, 0.7418], ["N", 0.5067, 0.5017, 0.4583], ["Ga", 0.1984, 0.8629, 0.5586], ["O", 0.3247, 0.4003, 0.4163], ["Ga", 0.3565, 0.7029, 0.6753], ["Ga", 0.3959, 0.8723, 0.4828], ["N", 0.8602, 0.1593, 0.8271], ["O", 0.2336, 0.0731, 0.678]]}, "structure_after_r2scan": {"lattice_angstrom": [[11.229, 0.0, 0.0], [0.0, 11.229, 0.0], [0.0, 0.0, 34.779]], "sites_fractional": [["Ge", 0.9545, 0.9507, 0.3965], ["Ge", 0.2439, 0.2607, 0.404], ["Ge", 0.9609, 0.4495, 0.3999], ["Ge", 0.2622, 0.7764, 0.4069], ["Ge", 0.4757, 0.978, 0.4052], ["Ge", 0.7979, 0.296, 0.4008], ["Ge", 0.5436, 0.5339, 0.4115], ["Ge", 0.7464, 0.7466, 0.4027], ["Ge", 0.3713, 0.1267, 0.3646], ["Ge", 0.3778, 0.6222, 0.3688], ["Ge", 0.8666, 0.1248, 0.363], ["Ge", 0.8759, 0.6169, 0.3627], ["Si", 0.1191, 0.3714, 0.3605], ["Si", 0.131, 0.8763, 0.362], ["Si", 0.6317, 0.3848, 0.366], ["Si", 0.6181, 0.8743, 0.3625], ["Si", 0.2493, 0.0039, 0.3234], ["Si", 0.2502, 0.5006, 0.3257], ["Si", 0.743, 0.9966, 0.324], ["Si", 0.7477, 0.4997, 0.3228], ["Ge", 0.999, 0.2449, 0.322], ["Ge", 0.002, 0.7492, 0.3243], ["Ge", 0.5046, 0.2544, 0.3261], ["Ge", 0.4956, 0.7467, 0.3242], ["Ge", 0.1264, 0.1236, 0.2825], ["Ge", 0.3736, 0.3764, 0.2825], ["Ge", 0.1264, 0.6236, 0.2825], ["Ge", 0.3736, 0.8764, 0.2825], ["Ge", 0.6264, 0.1236, 0.2825], ["Ge", 0.8736, 0.3764, 0.2825], ["Ge", 0.6264, 0.6236, 0.2825], ["Ge", 0.8736, 0.8764, 0.2825], ["Ge", 0.0014, 0.9986, 0.2412], ["Ge", 0.2486, 0.2514, 0.2412], ["Ge", 0.0014, 0.4986, 0.2412], ["Ge", 0.2486, 0.7514, 0.2412], ["Ge", 0.5014, 0.9986, 0.2412], ["Ge", 0.7486, 0.2514, 0.2412], ["Ge", 0.5014, 0.4986, 0.2412], ["Ge", 0.7486, 0.7514, 0.2412], ["Ge", 0.3736, 0.1236, 0.2009], ["Ge", 0.3736, 0.6236, 0.2009], ["Ge", 0.8736, 0.1236, 0.2009], ["Ge", 0.8736, 0.6236, 0.2009], ["Si", 0.1264, 0.3764, 0.2009], ["Si", 0.1264, 0.8764, 0.2009], ["Si", 0.6264, 0.3764, 0.2009], ["Si", 0.6264, 0.8764, 0.2009], ["Si", 0.2486, 0.9986, 0.1614], ["Si", 0.2486, 0.4986, 0.1614], ["Si", 0.7486, 0.9986, 0.1614], ["Si", 0.7486, 0.4986, 0.1614], ["Ge", 0.0014, 0.2514, 0.1614], ["Ge", 0.0014, 0.7514, 0.1614], ["Ge", 0.5014, 0.2514, 0.1614], ["Ge", 0.5014, 0.7514, 0.1614], ["Ge", 0.1264, 0.1236, 0.1211], ["Ge", 0.3736, 0.3764, 0.1211], ["Ge", 0.1264, 0.6236, 0.1211], ["Ge", 0.3736, 0.8764, 0.1211], ["Ge", 0.6264, 0.1236, 0.1211], ["Ge", 0.8736, 0.3764, 0.1211], ["Ge", 0.6264, 0.6236, 0.1211], ["Ge", 0.8736, 0.8764, 0.1211], ["Ge", 0.0023, 0.0028, 0.0805], ["Ge", 0.25, 0.2494, 0.0767], ["Ge", 0.0042, 0.5015, 0.0769], ["Ge", 0.2484, 0.7472, 0.0783], ["Ge", 0.4977, 0.0028, 0.081], ["Ge", 0.7455, 0.2524, 0.0816], ["Ge", 0.5029, 0.499, 0.0787], ["Ge", 0.7541, 0.744, 0.0799], ["Ge", 0.3843, 0.1248, 0.0351], ["Ge", 0.3722, 0.6165, 0.036], ["Ge", 0.8641, 0.1218, 0.0423], ["Ge", 0.8777, 0.6266, 0.0335], ["Si", 0.1278, 0.3756, 0.0345], ["Si", 0.1349, 0.8887, 0.0401], ["Si", 0.6443, 0.3877, 0.0399], ["Si", 0.6202, 0.8706, 0.046], ["Si", 0.2859, 0.9721, 0.9993], ["Si", 0.2811, 0.4684, 0.9943], ["Si", 0.745, 0.9814, 0.0081], ["Si", 0.7747, 0.4802, 0.9905], ["Ge", 0.9713, 0.2588, 0.0011], ["Ge", 0.9817, 0.8093, 0.9981], ["Ge", 0.5075, 0.2779, 0.9992], ["Ge", 0.4931, 0.7642, 0.0015], ["O", 0.9727, 0.7736, 0.4978], ["O", 0.8346, 0.8783, 0.9931], ["Ti", 0.6052, 0.8815, 0.5291], ["Ga", 0.9161, 0.2455, 0.6348], ["Ga", 0.0835, 0.5905, 0.5722], ["Ti", 0.1259, 0.0183, 0.7776], ["O", 0.2138, 0.5226, 0.8636], ["O", 0.8058, 0.4322, 0.8141], ["O", 0.7727, 0.2581, 0.4485], ["O", 0.5547, 0.4557, 0.8168], ["Ga", 0.0194, 0.1723, 0.5442], ["Ga", 0.8395, 0.5619, 0.6195], ["O", 0.1865, 0.1738, 0.4417], ["Ga", 0.0484, 0.4181, 0.4934], ["O", 0.5511, 0.06, 0.4416], ["O", 0.0199, 0.902, 0.5598], ["Ti", 0.2222, 0.6284, 0.8206], ["O", 0.0027, 0.7796, 0.7325], ["O", 0.6429, 0.6781, 0.6846], ["Ti", 0.2264, 0.4712, 0.7334], ["Ga", 0.9408, 0.4556, 0.7811], ["O", 0.3025, 0.3184, 0.6427], ["N", 0.9179, 0.6119, 0.6696], ["Ga", 0.9546, 0.0409, 0.8525], ["Ga", 0.7524, 0.2995, 0.7075], ["Ga", 0.1686, 0.7663, 0.739], ["O", 0.7024, 0.5239, 0.8958], ["O", 0.6694, 0.1702, 0.5125], ["Ga", 0.3431, 0.5973, 0.544], ["N", 0.0207, 0.8713, 0.9487], ["O", 0.5036, 0.5926, 0.5368], ["O", 0.0527, 0.2942, 0.6747], ["Ga", 0.6006, 0.4017, 0.917], ["O", 0.5921, 0.8, 0.572], ["Ga", 0.2172, 0.2241, 0.6731], ["O", 0.737, 0.4517, 0.6886], ["Ga", 0.2017, 0.1996, 0.8517], ["O", 0.5812, 0.1614, 0.8147], ["N", 0.6235, 0.5787, 0.7551], ["O", 0.107, 0.3005, 0.823], ["O", 0.3651, 0.2443, 0.8573], ["O", 0.6639, 0.0467, 0.9764], ["O", 0.5672, 0.262, 0.9478], ["Ga", 0.6343, 0.6387, 0.5643], ["Ga", 0.9861, 0.6845, 0.8417], ["N", 0.6546, 0.6457, 0.4309], ["O", 0.5202, 0.8607, 0.7706], ["O", 0.2417, 0.841, 0.5103], ["O", 0.1942, 0.944, 0.6058], ["Ti", 0.6749, 0.0864, 0.8564], ["Ga", 0.3271, 0.1934, 0.7617], ["Ga", 0.2401, 0.2083, 0.491], ["O", 0.5633, 0.0567, 0.8906], ["N", 0.4372, 0.0879, 0.7404], ["O", 0.3753, 0.6547, 0.829], ["Ga", 0.679, 0.6447, 0.9369], ["Ga", 0.8112, 0.3065, 0.8536], ["O", 0.1539, 0.719, 0.438], ["O", 0.2332, 0.1194, 0.8006], ["Ga", 0.8635, 0.1537, 0.7756], ["O", 0.7487, 0.7696, 0.9074], ["O", 0.6288, 0.6713, 0.8382], ["O", 0.4256, 0.3072, 0.7848], ["N", 0.7371, 0.8107, 0.7454], ["O", 0.8068, 0.204, 0.6708], ["O", 0.7583, 0.8969, 0.5204], ["Ga", 0.5735, 0.7307, 0.7342], ["Ga", 0.5675, 0.5988, 0.6442], ["O", 0.4556, 0.4716, 0.893], ["Ga", 0.0396, 0.27, 0.7287], ["O", 0.9138, 0.4106, 0.6262], ["O", 0.6926, 0.9341, 0.8287], ["O", 0.925, 0.0783, 0.508], ["N", 0.046, 0.566, 0.5196], ["Ti", 0.4975, 0.2924, 0.8354], ["O", 0.6434, 0.3008, 0.8708], ["O", 0.8715, 0.3013, 0.7476], ["Ti", 0.7682, 0.5894, 0.7069], ["O", 0.0125, 0.1212, 0.75], ["O", 0.7314, 0.627, 0.5196], ["Ga", 0.6476, 0.1224, 0.9319], ["Ga", 0.5855, 0.6224, 0.484], ["O", 0.1701, 0.1363, 0.5311], ["Ga", 0.8943, 0.6477, 0.5237], ["O", 0.8565, 0.5773, 0.7549], ["Ga", 0.0191, 0.9902, 0.6051], ["N", 0.0144, 0.1699, 0.9589], ["O", 0.4751, 0.99, 0.5146], ["N", 0.4055, 0.5896, 0.6454], ["O", 0.0344, 0.537, 0.8188], ["Ga", 0.1367, 0.691, 0.489], ["O", 0.2432, 0.5183, 0.9522], ["O", 0.7226, 0.0764, 0.7558], ["O", 0.3853, 0.3713, 0.9843], ["O", 0.9242, 0.6416, 0.5805], ["O", 0.531, 0.783, 0.4926], ["Ti", 0.7139, 0.5738, 0.8021], ["O", 0.1842, 0.5086, 0.686], ["O", 0.5543, 0.7231, 0.9569], ["Ga", 0.5728, 0.1605, 0.7592], ["Ga", 0.0336, 0.4751, 0.6595], ["N", 0.0831, 0.1046, 0.8834], ["N", 0.3671, 0.8818, 0.4313], ["N", 0.8498, 0.8615, 0.4189], ["O", 0.2256, 0.277, 0.7271], ["Ti", 0.0839, 0.0295, 0.9371], ["O", 0.3799, 0.8701, 0.9873], ["O", 0.208, 0.3722, 0.4924], ["O", 0.2179, 0.6947, 0.5701], ["Ga", 0.0279, 0.2517, 0.9125], ["O", 0.4046, 0.2225, 0.4898], ["Ga", 0.5217, 0.4382, 0.7594], ["O", 0.7774, 0.1263, 0.8986], ["Ti", 0.532, 0.1292, 0.4887], ["O", 0.9932, 0.477, 0.448], ["Ga", 0.9186, 0.9174, 0.5159], ["O", 0.3252, 0.4667, 0.5754], ["O", 0.0665, 0.4195, 0.7498], ["O", 0.6434, 0.4846, 0.9651], ["O", 0.2854, 0.6008, 0.4945], ["O", 0.2284, 0.0259, 0.9598], ["O", 0.1777, 0.3268, 0.8991], ["N", 0.1861, 0.7705, 0.6822], ["N", 0.2315, 0.9045, 0.7579], ["O", 0.3846, 0.4787, 0.7332], ["N", 0.8409, 0.7086, 0.8165], ["O", 0.0064, 0.9029, 0.6517], ["Ga", 0.8791, 0.7509, 0.7654], ["Ti", 0.6688, 0.924, 0.7744], ["Ga", 0.8703, 0.517, 0.908], ["Ga", 0.4986, 0.5756, 0.8506], ["O", 0.898, 0.8937, 0.8699], ["Ga", 0.179, 0.9273, 0.6591], ["O", 0.8341, 0.5823, 0.956], ["O", 0.0132, 0.9648, 0.8075], ["O", 0.9479, 0.302, 0.5162], ["Ga", 0.3365, 0.4568, 0.4676], ["Ga", 0.9122, 0.8057, 0.9148], ["O", 0.1335, 0.7515, 0.8333], ["Ti", 0.2934, 0.4687, 0.6246], ["Ga", 0.0799, 0.4197, 0.8565], ["Ga", 0.8204, 0.2028, 0.4945], ["O", 0.959, 0.6512, 0.8929], ["O", 0.205, 0.6194, 0.7632], ["Ga", 0.2881, 0.4528, 0.9065], ["O", 0.8636, 0.3662, 0.9804], ["O", 0.1297, 0.5127, 0.6163], ["N", 0.6792, 0.5633, 0.6087], ["Ga", 0.0077, 0.7535, 0.6762], ["N", 0.9759, 0.1462, 0.5968], ["O", 0.4291, 0.7865, 0.7101], ["N", 0.9347, 0.3751, 0.8867], ["O", 0.6168, 0.3057, 0.7386], ["Ga", 0.7497, 0.7972, 0.854], ["Ga", 0.3898, 0.9289, 0.7438], ["N", 0.497, 0.4983, 0.4604], ["Ga", 0.1846, 0.8582, 0.5599], ["O", 0.3167, 0.392, 0.419], ["Ga", 0.335, 0.6983, 0.6764], ["Ga", 0.3857, 0.8706, 0.485], ["N", 0.8441, 0.1561, 0.829], ["O", 0.2103, 0.0679, 0.6811]]}, "definitions": "The barrier for holes is the channel's valence edge less the insulator's, and that for electrons is the insulator's conduction edge less the channel's. By our own rule, the glass's valence edge passes over one filled level for every 20 anions, which in oxides usually puts it 0.2 to 0.7 eV under the highest, and with nitrogen can put it further. Its conduction edge passes over up to as many empty levels that are spread over fewer than ten atoms.", "run_times": ["r²SCAN and HSE06 on the channel's crystal in our DFT code (8 atoms): 227 s on 16 vCPUs (AMD EPYC).", "melt, quench and vibrations of the glass with PET-MAD, 6 runs (123 atoms): 2,205 to 3,035 s each on 4 vCPUs (AMD EPYC).", "r²SCAN relaxation of the glass in our DFT code, 6 runs (123 atoms): 176 to 887 s each on 16 vCPUs (AMD EPYC, Intel Xeon).", "levels of the glass in our DFT code, once with HSE06 and twice with dielectric-dependent PBE0, 6 runs (123 atoms): 501 to 968 s each on 16 vCPUs (AMD EPYC, Intel Xeon).", "melt and quench of the insulator on the channel with PET-MAD, 10 runs (250 atoms): 577 to 1,654 s each on 16 vCPUs (AMD EPYC, Intel Xeon).", "r²SCAN relaxation of the stack in our DFT code, 10 runs (250 atoms): 303 to 751 s each on 16 vCPUs (AMD EPYC, Intel Xeon)."]}